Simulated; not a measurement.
{"formula": "MgHgSi2As4", "space_group": "I-4", "property": "surface energy and band edges", "of": {"face": "(0 0 1)", "terminations": ["half a plane of HgSi, with 2 As at 1.39 Å beneath it as cut", "half a plane of HgSi, with 2 As at 1.39 Å beneath it as cut"]}, "method": {"name": "r²SCAN on a slab, with HSE06 for the band edges that are marked so", "program": "dft", "known_error": "In our tests on ten faces, ionisation energies were on average 0.4 eV off in HSE06 and 0.8 in r²SCAN, and up to 1.1 and 1.7 too low (MgO), and seven faces' affinities 0.3 and 0.4 eV off on average, and up to 0.9 and 1.2; the surface energy is untested."}, "notes": ["The band edges are the crystal's own, and leave out the face's states in the gap, which either side may hold.", "The cut leaves half of one plane on each side, and a face that ends in a whole plane can have very different values.", "The cut breaks 5.7 Hg–As (2.66 Å) and 5.7 Si–As (2.36 Å) bonds per nm², for the two new faces together.", "The slab's two sides end in the same planes, but their atoms may lie differently, so its energy and stress are their means, and any pair of numbers has one for each.", "The slab is bare and stoichiometric. A learned potential (PET-OMat) chose its cut and starting positions, from which r²SCAN relaxed it, with its middle held. A reconstruction may have been missed.", "The values leave out spin–orbit coupling."], "caution": "Some of these results are doubtful; see the notes after them.", "values": {"mean_surface_energy_J_per_m2": 0.85, "ionisation_energy_eV": [5.23, 5.14], "electron_affinity_eV": [4.09, 4.0], "ionisation_energy_hse06_eV": [5.4, 5.23], "electron_affinity_hse06_eV": [3.91, 3.74], "filled_surface_states_above_valence_top_eV": 0.2, "empty_surface_states_below_conduction_bottom_eV": 0.42, "mean_tensile_surface_stress_averaged_over_directions_N_per_m": 0.7, "outer_atoms_move_out_from_slab_middle_A": [{"Hg": -0.92, "Si": -1.43}, {"Hg": -0.74, "Si": 0.14}]}, "structure": {"cell": {"a": 5.901, "c": 10.878}, "sites": [["Mg", "2a", 0, 0, 0], ["Hg", "2c", 0, 0.5, 0.25], ["Si", "2b", 0, 0, 0.5], ["Si", "2d", 0, 0.5, 0.75], ["As", "8g", 0.2115, 0.2543, 0.6225]], "relaxed_in": "r²SCAN", "starting_structure": "a calculated one from the Open Quantum Materials Database", "slab": {"atoms": 64, "thickness_A": 21.8, "surface_cell": {"a": 8.34, "b": 8.34, "gamma": 90.0}}}, "ground_state": {"method": "r²SCAN", "program": "dft", "energy_above_hull_meV_per_atom": 17, "magnetic_order": "none"}, "notes_on_the_results": {"notes": ["Relaxing forms new As–As bonds of 2.50 Å.", "It moves Si atoms by up to 1.4 Å, so the values are of a face that has rearranged, and may no longer end as it was cut.", "Another cut of this face gives 0.87 J/m², as the mean of its two sides.", "Another cut of this face, which the learned potential puts about as low or lower, wasn't calculated to the end or failed a check.", "The remaining notes are on the crystal's structure and ground state.", "Without spin–orbit coupling, a narrow gap in r²SCAN of a compound of Sb, Te, Hg or Tl can be too wide as well as too narrow."]}, "run_times": {"this_property": ["The learned potential PET-OMat, first guess at the structure, which DFT may not use (8 atoms): 12 s on 4 vCPUs (AMD EPYC).", "The learned potential PET-OMat, screening and relaxations of candidate slabs, 3 runs (at most 128 atoms): from 80 s (1 face) to 7.4 min (14 faces) on 16 vCPUs, summing to 11 min.", "r²SCAN single point, 25 runs: from 16 s (40 atoms, 9 k-points, cell with vacuum) to 3.4 min (64 atoms, 48 k-points, cell with vacuum) on 16 vCPUs (AMD EPYC), summing to 27 min.", "r²SCAN single point, 7 runs: from 12 s (8 atoms, 60 k-points) to 36 s (24 atoms, 9 k-points, cell with vacuum) on 4 vCPUs, summing to 2.4 min.", "r²SCAN relaxation in a fixed cell (24 atoms, 9 k-points, cell with vacuum, 6 steps): 2.3 min on 4 vCPUs (Intel Xeon Platinum 8375C).", "r²SCAN relaxation in a fixed cell, 8 runs (cell with vacuum): from 43 s (48 atoms, 4 k-points, 10 steps) to 5.3 min (64 atoms, 24 k-points, 12 steps) on 16 vCPUs (AMD EPYC), summing to 16 min.", "r²SCAN single point with band energies, 3 runs (cell with vacuum): from 48 s (40 atoms, 9 k-points, bands at 20 k-points) to 3.3 min (64 atoms, 15 k-points, bands at 22 k-points) on 16 vCPUs (AMD EPYC), summing to 6.0 min.", "r²SCAN single point with band energies, 2 runs (8 atoms, bands at 1 k-point): 8 s (4×4×4 k-mesh) and 10 s (75 k-points) on 4 vCPUs (AMD EPYC).", "HSE06 single point with band energies (8 atoms, 75 k-points, bands at 3 k-points): 25 s on 16 vCPUs (AMD EPYC).", "HSE06 single point, 4 runs (cell with vacuum): from 30 s (24 atoms, 4 k-points) to 3.3 min (48 atoms, 6 k-points) on 16 vCPUs (AMD EPYC), summing to 8.1 min.", "Together these used 18 vCPU-hours.", "These runs were for 6 cuts of its faces together."]}}